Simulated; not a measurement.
{"formula": "KCuF3", "space_group": "I4/mcm", "property": "relaxed structure and ground state", "method": {"name": "r²SCANh", "program": "dft", "in_general": "The crystal is relaxed with density functional theory in a plane-wave PAW code, using r²SCANh, a hybrid of r²SCAN with a tenth of exact exchange, with spin. DFT starts from a learned potential's guess (PET-MAD or PET-OMat) where that lies near the starting structure, and from the starting structure too where the guess goes far. A few collinear magnetic orders are tried wherever a moment survives, and the relaxation keeps the starting symmetry unless such an order lowers it. All this is at 0 K, for perfectly ordered crystals, without zero-point energy, spin–orbit coupling, a Hubbard U or long-range dispersion forces. Here r²SCAN relaxes each crystal first and searches its magnetic orders. r²SCANh then relaxes it again on a coarser k-mesh, and its energy is corrected to the usual mesh by the change that r²SCAN shows between the two. That leaves an error of about 2 meV per atom in an insulator, and up to 20 in a metal. Where both functionals give a crystal no moments and a gap of over 0.15 eV, and r²SCAN shows that the coarser mesh displaces its structure, that is corrected in the same way."}, "values": {"volume_Å3_per_atom": 13.27, "density_g_per_cm3": 4.0, "formation_energy_eV_per_atom": -2.463, "band_gap_eV": 3.19, "least_direct_gap_eV": 3.28, "magnetic_order": "antiferromagnetic", "net_spin_moment_μB_per_formula_unit": 0.0, "largest_atomic_spin_moment_μB": 0.79}, "structure": {"cell": {"a": 5.831, "c": 7.803}, "sites": [["K", "4a", 0, 0, 0.25], ["Cu", "4d", 0, 0.5, 0], ["F", "4b", 0, 0.5, 0.25], ["F", "8h", 0.2274, 0.7274, 0]], "relaxed_in": "r²SCANh", "starting_structure": "a measured one from the Crystallography Open Database", "before_relaxation": {"space_group": "I4/mcm", "cell": {"a": 5.86, "c": 7.853}, "sites": [["K", "4a", 0, 0, 0.25], ["Cu", "4d", 0, 0.5, 0], ["F", "4b", 0, 0.5, 0.25], ["F", "8h", 0.223, 0.723, 0]]}}, "measured": ["Measured at an unlisted temperature: a = 5.860 Å and c = 7.853 Å (Physics and Chemistry of Minerals 23, 141, 1996; COD 9006349). The relaxed volume is 1.6% smaller. In the measured cell, the relaxed fractional coordinates put every atom within 0.04 Å of its measured place."], "notes_on_the_results": {"notes": ["Relaxed KCuF₃: space group I4/mcm, 10 atoms in the primitive cell, 13.27 Å³ per atom, 4.00 g/cm³", "Neighbours: K has 12 F (8 at 2.84 and 4 at 2.92 Å) [KF₁₂ cuboctahedron]. Cu has 6 F (2 at 1.88, 2 at 1.95 and 2 at 2.25 Å) [CuF₆ octahedron, uneven bonds]. F1 has 2 Cu at 1.95 Å (180° apart) and 4 K at 2.92 Å. F2 has 2 Cu at 1.88 and 2.25 Å (180° apart) and 4 K at 2.84 Å. The shortest K–Cu distance is 3.51 Å, K–K 3.90 Å and Cu–Cu 3.90 Å.", "Formation energy: −2.463 eV per atom, from bcc K (space group Im-3m), fcc Cu (space group Fm-3m) and F₂ molecules.", "Magnetism: antiferromagnetic, with no net moment. Spins are opposed in all of the Cu–Cu pairs at 3.90 Å and in none at 4.12 Å. The spins form alternating (001) layers, 3.9 Å apart. The pairs that F bridges at over 140° are Cu–F–Cu at 3.90 Å (180°), all opposed; and Cu–F–Cu at 4.12 Å (180°), all parallel. The moments within atomic spheres, whose radii are about 0.4 of each atom's shortest bond and so grow with it, are Cu ±0.79, F2 ±0.05 μB. r²SCAN searched the magnetic orders from eight collinear starts, and its best with opposed spins was then relaxed in r²SCANh, as were parallel spins. In r²SCANh it lies 33 meV per Cu below them. In r²SCAN itself, the best order with opposed spins lies 52 meV per Cu below parallel spins.", "r²SCAN had relaxed the crystal to 13.27 Å³ per atom.", "Band gap (r²SCANh): 3.19 eV, indirect. The least direct gap is 3.28 eV. That is in the zone of the magnetic cell, which is twice as large as the crystal's primitive cell and folds its bands. On this structure r²SCAN's gap is 1.31 eV, and its least direct gap is 1.41 eV."]}, "run_times": {"this_calculation": ["r²SCAN single point, 15 runs: from 6 s (10 atoms, 108 k-points, spin-polarised, light settings) to 17 s (10 atoms, 8×8×8 k-mesh, spin-polarised) on 4 vCPUs, summing to 2.6 min.", "r²SCAN single point, 3 runs (20 atoms, spin-polarised): from 8 s to 12 s (both of those: 150 k-points) on 16 vCPUs (AMD EPYC), summing to 31 s.", "r²SCAN relaxation, 2 runs (spin-polarised): 8 s (20 atoms, 36 k-points, 6 steps) and 12 s (10 atoms, 7×7×7 k-mesh, 8 steps) on 16 vCPUs (AMD EPYC).", "r²SCANh single point, 2 runs (spin-polarised): 36 s (10 atoms, 4×4×4 k-mesh) and 37 s (20 atoms, 32 k-points) on 16 vCPUs (Intel Xeon).", "PBEsol+U single point, 4 runs (spin-polarised): from 5 s (10 atoms, 16 k-points) to 7 s (20 atoms, 8 k-points) on 4 vCPUs (Intel Xeon), summing to 24 s.", "PBEsol+U search for the lowest filling of the orbitals, 2 runs (spin-polarised, light settings): 4 s (10 atoms, 16 k-points) and 9 s (20 atoms, 8 k-points) on 4 vCPUs (Intel Xeon).", "r²SCANh single point, 2 runs (spin-polarised): 47 s (10 atoms, 4×4×4 k-mesh) and 1.9 min (20 atoms, 32 k-points) on 16 vCPUs (Intel Xeon).", "r²SCANh relaxation, 2 runs (spin-polarised, 4 steps): 39 s (10 atoms, 4×4×4 k-mesh) and 56 s (20 atoms, 32 k-points) on 16 vCPUs (AMD EPYC).", "r²SCAN single point with band energies, 2 runs (20 atoms, 150 k-points, spin-polarised): 17 s (bands at 45 k-points) and 28 s (bands at 27 k-points) on 16 vCPUs (Intel Xeon).", "r²SCANh single point with band energies (20 atoms, 32 k-points, bands at 2 k-points, spin-polarised): 33 s on 16 vCPUs (AMD EPYC).", "Together these used 2.3 vCPU-hours."]}}